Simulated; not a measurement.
{"film": "amorphous In–Si oxide (In:Si = 5:1)", "defect": "a proton", "series": "Protons in whole cells of amorphous oxides, from film to film", "method": "Plane-wave PAW DFT in our DFT code, at the one k-point (¼, ¼, ¼) and at the film's own fixed lattice. r²SCAN found the structures, with the middle of a smooth cutoff at 330 eV in the searches and then at 540 eV. HSE06, DD-PBE0 and HISS are single points at those structures, at 510 eV. DD-PBE0 has 1/ε∞ = 0.274 of exact exchange, by the film's calculated ε∞, and HISS is a double range-separated hybrid. An even number of electrons was relaxed without spin, and then tested for a lower magnetic state in r²SCAN, but not in the hybrids. \"HSE06, relaxed\" has each structure converged again in HSE06. The search alone was at the k-point (½, ½, ½). A site is named by the metals about its O in the perfect film. The proton was relaxed from three starts on every O, and from more on the lower ones, with no anneal of the film. The hydride was relaxed in holes throughout the cell, and again about the lowest. A minimum or a hop wasn't kept if its atoms that move over 0.5 Å are 20 or more, and form a chain across the cell, and so join their own images. A glass can relax for good when it's disturbed. So at low or limiting minima the defect was undone and the film relaxed, and any gain of over 0.05 eV was added back there, and at each minimum that is nearer to that film than to the first. That test can miss a gain, so a low site may still owe some of its depth to one. It can also find a gain that a form hadn't taken, which puts that form too high. At −1, H was also searched throughout the cell as a hydroxyl beside two electrons that metals trap, mostly by drawing two metals together as the O between them made way, or by making room for a lone pair on any Sn, Sb or Ge. That search was at (¼, ¼, ¼), and passed over any form whose undoing left the glass itself lower. Each such form has its own correction for images. It had no hops, so how fast it arises is unknown. Hops between those minima were then tried in rounds, the likeliest to carry the flow first, by nudged elastic bands or from guessed saddles, and each saddle was converged and relaxed down both sides. It gets the lesser of their gains, and lies no lower than either. A converged elastic band also joins its own ends, at its top, and a low one that failed to was run longer, with twice the images. A band can step over a narrow saddle or a gain, or pass through a minimum or a hop that spans the cell, and so may join its ends too low. The search paired only minima whose O lie within 3.5 Å in the perfect film, and tried at most two hops between two O. But the film can shift two O together, so a last stage also allowed pairs whose O lie further apart, and any hop that was guessed to be low. It tried those that were likely to lower the way across, in up to six rounds. The long-range barrier is the top of the lowest way that was found from a site to its own periodic image, over the cell's lowest site, without the zero-point energy. The diffusivity D is that of one defect in equilibrium on the whole periodic network, as the mean of three axes. The search aims at the lowest way in any direction, so D is often that of one channel, which repeats from cell to cell. Rates are from harmonic transition-state theory with quantum modes and no thermal expansion, times Skodje and Truhlar's tunnelling factor for a parabolic barrier. A prefactor is one saddle's rate divided by exp(−barrier/kT), so it includes the zero-point energy, which the barrier leaves out. Every method's rate has r²SCAN's prefactor, in which any other mode within 15 cm⁻¹ of zero counts as 15. The modes are the whole cell's, at the search's settings. A site's share of the time includes its vibrations' free energy, and a rate from the lowest site counts only for that site's share. Only the sites and saddles that matter most were converged at 540 eV, and have their own hybrids and modes. The rest keep the search's energies, moved as those moved on average, though a hybrid can reorder them by a few tenths of an eV. A step's free energy is never taken as lower than that of either end. Where unconverged minima more than halved D in that way, the weightiest were converged too. A missed hop would make D too low, and a missed deeper site too high. A real film also has rarer and deeper sites than one cell, and other defects that trap, so fewer defects should move more slowly there. A formation energy has the Fermi level at the same method's conduction edge, with the atoms at rest, counts O from ½O₂ and H from ½H₂, and has Kumagai and Oba's correction for a charge's images, as the mean over the cell's converged structures at that charge. The level is the Fermi level at which the lowest forms that were found at the two charges tie, wherever they lie in the cell. It's counted from that edge, so one in the gap is negative. D at the edge is for the Fermi level at the conduction edge, if the proton freely becomes the cell's lowest hydride or, where that was searched, its lowest hydroxyl beside two trapped electrons, which are assumed not to move. It counts H's own three modes in each. A hydride can in fact hop, which may raise it by several decades where the (+1/−1) level is in the gap, while a lower form at −1 would lower it. A metal counts as bonded to O and to H within 2.65 and 2.45 Å for In and 2.15 and 1.95 Å for Si. A bond to O is broken or made if it passes that by 0.15 Å on both sides.", "film's_making": "The film is modelled by 6 cubic and periodic cells of 155 atoms, with no surface and no hydrogen of their own. They're fully oxidised (In at +3, Si at +4), so no cation dopes them, and they have no carriers. A learned potential cooled each from a melt, at 30 K/ps from 1,900 to 700 K, at no pressure. Its cations began mixed at random, and cells so small can't show whether they would separate. r²SCAN relaxed the cells to zero pressure, though a cube keeps a shear stress, mostly of 1 to 2 GPa, and aged them: it put a vacancy (neutral, and +2) or a proton at each O, or a hydride beside each metal atom, relaxed, undid that and relaxed again, and kept forms that were over 0.04 eV lower with no O–O or metal–metal bond. A wider search can still find lower ones. A sputtered or ALD film isn't made so, and its structure may differ.", "known_errors": "The following tests are of the same methods in amorphous In–Ga–Zn oxides, and not in this film. In six cells of different compositions, r²SCAN's search went on with more starts at every O and about 70% more hops, but within its limits on which minima it pairs. That moved the barrier by at most 0.04 eV (3%), and D at 300 °C by at most 0.4 of a decade. An anneal by a learned potential, of 32 ps at up to 900 K, then led to a deeper site in two, by 0.12 and 0.18 eV (9 and 15% of the barrier, and about a decade in D), or in all six, by up to 0.5, if changes that span the cell count. In 14 cells the lowest site and the two weightiest saddles were converged again in a cell eight times as large, in r²SCAN at the lower cutoff and with no new search. The heights of 27 saddles moved by 0.12 eV (root mean square; 9% of the mean barrier), and by up to 0.3, while 1 didn't converge. None of those cells was of lowered density. Some of a site's depth in a hybrid may be a gain of the film's that r²SCAN lacks. The remaining tests were of single hops in such films. At the full cutoff and with opposite finite differences, 12 hops' r²SCAN prefactors moved by 0.08 of a decade (root mean square; 20%), but the harmonic approximation itself wasn't tested. At the same structures, 31 r²SCAN barriers differed in VASP by 0.05 eV (root mean square; 6%). Against the RPA at the same structures, 36 barriers of defects with H were on average 12% lower in r²SCAN, and 7 to 8% in HSE06 and DD-PBE0, while HISS's scattered by 12%. For 24 of bare vacancies, the root mean square difference was 5% in HSE06 and DD-PBE0, 10% in r²SCAN and 14% in HISS.", "lab_check": "Nothing that this method gives for defects in this film has been checked against measurements. Against six measured amorphous oxides with Sn or Mg, HSE06's gaps were on average 31% too narrow, and HISS's and DD-PBE0's 12 and 15% off (root mean squares). What follows is of the same method in oxides of In, Ga and Zn alone. For H⁺ in crystalline In₂O₃, HSE06's diffusivity at 450 °C was 6 times the measured one, within our bar of 30 times, but its activation energy was 44% (0.21 eV) too high, which misses our bar of 25%. In amorphous InGaZnO₄, HSE06's diffusivity (a geometric mean of eight cells) was off from four measured ones by a factor of 12 (from the logarithms' root mean square), within the bar of 30, being about 12 times too low at 100 °C and 19 times too high at 400. Its activation energy was 54% (0.44 eV) over the slope through those four, which misses the bar of 25%, and the other methods' were 46 to 68% over. The search was widened after the first comparison, in which HSE06 had a factor of 14 and 61%. The four are from one study, by way of a later paper's figure, of films rich in H whose ratio we took to be 1:1:1, and don't lie on one line: deuterium's slope up to 200 °C is 0.89 eV, and H's from 300 °C is 1.29. In crystalline ZnO, where we set no bar as measured slopes disagree, HSE06's diffusivity at 300 °C was about 85 times two measured ones, which traps may lower. Models of films' anneals and transistors' drift that were built on like calculations have missed their tests against measurements.", "cell": {"name": "cell 3", "atoms": "In50 Si10 O95", "side_Å": 12.83, "film's_density_g/cm³": 6.14, "defects_per_cm³": "5e+20"}, "search": "426 relaxations and 366 tried hops (6 of them in the last stage) gave 294 minima and 269 saddles that were kept. Of those, 7 sites and 20 tops were converged at 540 eV and kept, which in r²SCAN at 300 °C have 98% of the defect's time and 69% of the resistance. The main ones are given.", "lowest_sites": [{"site": "O 118 (In4)", "hydrogen": [{"nearest_O_Å": 1.015, "next_O_Å": 1.55, "between_those_O_Å": 2.56, "nearest_O's_metals": "In at 2.14 Å (6 O), In at 2.14 Å (6 O), In at 2.32 Å (6 O)", "Bader_charge_e": 0.63}], "film's_change": {"furthest_move": "O by 0.59 Å", "move_over_0.5_Å": "1 O", "bonds_broken": "1 In–O", "bonds_made": "1 In–O"}, "over_the_lowest_eV": {"r²SCAN": 0.0, "HSE06": 0.03, "DD-PBE0": 0.04, "HISS": 0.08, "HSE06, relaxed": 0.01}, "share_of_the_defect's_time_in_r²SCAN": {"100 °C": "52%", "400 °C": "22%"}}, {"site": "O 118 (In4)", "hydrogen": [{"nearest_O_Å": 1.017, "next_O_Å": 1.54, "between_those_O_Å": 2.56, "nearest_O's_metals": "In at 2.14 Å (6 O), In at 2.14 Å (6 O), In at 2.34 Å (6 O)", "Bader_charge_e": 0.63}], "film's_change": {"furthest_move": "In by 0.49 Å", "bonds_made": "1 In–O"}, "over_the_lowest_eV": {"r²SCAN": 0.0, "HSE06": 0.0, "DD-PBE0": 0.0, "HISS": 0.0, "HSE06, relaxed": 0.0}, "share_of_the_defect's_time_in_r²SCAN": {"100 °C": "12%", "400 °C": "6%"}}], "lowest_way_across_in_r²SCAN": {"steps": 25, "sites": "O 90 (In4), O 87 (In2Si), O 71 (In3), O 118 (In4), O 105 (In4), O 69 (In4), O 99 (In3), O 63 (In3), O 138 (In3), O 137 (In3), O 142 (In4), O 90 (In4)"}, "limiting_steps": [{"step": "the proton moves to another O", "top": "a saddle", "sites": ["In3", "In3"], "H_moves_Å": 2.35, "film's_change": {"furthest_move": "In by 0.25 Å"}, "hydrogen": [{"nearest_O_Å": 1.241, "next_O_Å": 1.3, "between_those_O_Å": 2.54, "nearest_O's_metals": "In at 2.15 Å (6 O), In at 2.23 Å (6 O), In at 2.26 Å (6 O)", "Bader_charge_e": 0.6}], "atoms_within_3.5_Å_of_the_moving_H_xyz": "H 0.00 0.00 0.00; O 0.93 0.03 -0.82; O -1.00 -0.18 0.80; In -0.93 -2.20 0.00; In -2.05 1.69 0.45; In 2.68 -0.43 0.33; O 1.06 -2.47 0.56; O -0.73 2.51 -0.85; In 1.34 2.24 -1.01; O -1.29 -1.60 -2.06; In 0.72 -1.22 -2.66; O 2.68 1.78 0.59", "imaginary_wavenumber_cm⁻¹": 1270, "over_the_lowest_site_eV": {"r²SCAN": 1.64, "HSE06": 1.77, "DD-PBE0": 1.82, "HISS": 2.03, "HSE06, relaxed": 1.76}, "prefactor_from_r²SCAN's_lowest_site_THz": {"100 °C": 11000.0, "200 °C": 2900.0, "300 °C": 1400.0, "400 °C": 920.0}, "share_of_the_network's_resistance_in_r²SCAN": {"100 °C": "32%", "400 °C": "6%"}}, {"step": "the proton turns on its O", "top": "a saddle", "sites": ["In3"], "H_moves_Å": 2.14, "film's_change": {"furthest_move": "O by 0.49 Å", "bonds_broken": "1 In–O", "bonds_made": "1 In–O"}, "hydrogen": [{"nearest_O_Å": 0.963, "next_O_Å": 2.46, "between_those_O_Å": 3.17, "nearest_O's_metals": "In at 2.14 Å (6 O), In at 2.16 Å (6 O)", "Bader_charge_e": 0.56}], "atoms_within_3.5_Å_of_the_moving_H_xyz": "H 0.00 0.00 0.00; O 0.12 -0.67 0.68; In -1.02 2.16 0.01; O -2.04 0.70 -1.20; O 0.53 2.17 -1.26; In 0.45 -2.51 -0.38; In -0.87 -1.19 2.52; O 2.54 -0.28 -1.52; O -0.25 2.20 1.98; O 0.03 -1.88 -2.41; In -2.16 -1.40 -1.98; O -1.67 -2.96 -0.54", "imaginary_wavenumber_cm⁻¹": 390, "over_the_lowest_site_eV": {"r²SCAN": 1.58, "HSE06": 1.69, "DD-PBE0": 1.73, "HISS": 1.94, "HSE06, relaxed": 1.68}, "prefactor_from_r²SCAN's_lowest_site_THz": {"100 °C": 760.0, "200 °C": 680.0, "300 °C": 670.0, "400 °C": 680.0}, "share_of_the_network's_resistance_in_r²SCAN": {"100 °C": "18%", "400 °C": "18%"}}, {"step": "the proton turns on its O", "top": "a saddle", "sites": ["In4"], "H_moves_Å": 2.36, "film's_change": {"furthest_move": "O by 0.99 Å", "move_over_0.5_Å": "1 O", "bonds_broken": "1 In–O", "bonds_made": "1 In–O"}, "hydrogen": [{"nearest_O_Å": 0.975, "next_O_Å": 2.11, "between_those_O_Å": 2.82, "nearest_O's_metals": "In at 2.24 Å (5 O), In at 2.32 Å (6 O), In at 2.43 Å (5 O)", "Bader_charge_e": 0.57}], "atoms_within_3.5_Å_of_the_moving_H_xyz": "H 0.00 0.00 0.00; O -0.89 0.27 -0.29; O 1.85 0.93 -0.41; In 0.78 1.91 1.04; In -0.70 -1.50 -1.64; O 0.30 -2.38 -0.12; O -0.40 -1.06 2.59; O -0.84 1.73 2.24; In -1.35 2.06 -1.69; O 0.82 -0.70 -2.79; In -2.57 1.02 1.32; O 0.23 3.30 -0.44; In 2.87 -0.51 -1.69", "imaginary_wavenumber_cm⁻¹": 333, "over_the_lowest_site_eV": {"r²SCAN": 1.54, "HSE06": 1.51, "DD-PBE0": 1.5, "HISS": 1.5, "HSE06, relaxed": 1.52}, "prefactor_from_r²SCAN's_lowest_site_THz": {"100 °C": 100.0, "200 °C": 130.0, "300 °C": 150.0, "400 °C": 160.0}, "share_of_the_network's_resistance_in_r²SCAN": {"100 °C": "7%", "400 °C": "3%"}}, {"step": "the proton turns on its O", "top": "a saddle", "sites": ["In4"], "H_moves_Å": 1.83, "film's_change": {"furthest_move": "In by 0.38 Å", "bonds_made": "1 In–O"}, "hydrogen": [{"nearest_O_Å": 0.961, "next_O_Å": 2.01, "between_those_O_Å": 2.7, "nearest_O's_metals": "In at 2.08 Å (5 O), In at 2.21 Å (5 O)", "Bader_charge_e": 0.58}], "atoms_within_3.5_Å_of_the_moving_H_xyz": "H 0.00 0.00 0.00; O -0.53 -0.23 0.77; O 0.18 -1.05 -1.70; O -0.07 2.14 -0.87; O 2.32 -0.13 0.32; In 1.29 -1.97 -0.11; In -2.49 0.28 0.30; In 1.51 1.97 0.49; In -0.59 0.89 -2.48; In -0.71 -1.40 2.63; O 1.29 -1.99 2.07; O -2.63 0.54 -1.82; O 1.56 1.57 2.50", "imaginary_wavenumber_cm⁻¹": 203, "over_the_lowest_site_eV": {"r²SCAN": 1.5, "HSE06": 1.48, "DD-PBE0": 1.49, "HISS": 1.54, "HSE06, relaxed": 1.48}, "prefactor_from_r²SCAN's_lowest_site_THz": {"100 °C": 80.0, "200 °C": 92.0, "300 °C": 100.0, "400 °C": 110.0}, "share_of_the_network's_resistance_in_r²SCAN": {"100 °C": "1%", "400 °C": "1%"}, "sets_the_barrier_in": ["HISS", "HSE06, relaxed"]}, {"step": "the film rearranges about the defect", "top": "a saddle", "sites": ["In3"], "H_moves_Å": 0.18, "film's_change": {"furthest_move": "O by 0.70 Å", "move_over_0.5_Å": "2 O", "bonds_broken": "1 In–O", "bonds_made": "1 In–O"}, "hydrogen": [{"nearest_O_Å": 1.013, "next_O_Å": 1.68, "between_those_O_Å": 2.65, "nearest_O's_metals": "In at 2.13 Å (5 O), In at 2.15 Å (5 O), In at 2.31 Å (5 O)", "Bader_charge_e": 0.6}], "atoms_within_3.5_Å_of_the_moving_H_xyz": "H 0.00 0.00 0.00; O 0.72 0.62 0.36; O -0.79 -1.01 -1.08; In 1.03 1.15 -1.70; O -0.43 -0.93 2.24; In -0.26 1.34 2.11; In -1.15 -2.12 0.73; In 2.25 -1.10 0.49; O 1.98 -0.80 -1.62; O 0.91 -2.72 0.17; In -2.72 -0.47 -1.63; In 0.60 -2.45 -2.04; O -0.59 1.48 -2.90; O -3.09 -1.43 0.39; O -2.27 1.07 2.43", "imaginary_wavenumber_cm⁻¹": 46, "over_the_lowest_site_eV": {"r²SCAN": 1.53, "HSE06": 1.49, "DD-PBE0": 1.49, "HISS": 1.53}, "prefactor_from_r²SCAN's_lowest_site_THz": {"100 °C": 10.0, "200 °C": 12.0, "300 °C": 13.0, "400 °C": 14.0}, "share_of_the_network's_resistance_in_r²SCAN": {"100 °C": "0%", "400 °C": "0%"}, "sets_the_barrier_in": ["r²SCAN", "HSE06", "DD-PBE0"], "notes": ["Here, a run in relaxed HSE06 failed."]}], "long-range_barrier_eV": {"r²SCAN": 1.53, "HSE06": 1.49, "DD-PBE0": 1.49, "HISS": 1.54, "HSE06, relaxed": 1.48}, "its_range_across_methods": {"eV": 0.06, "percent_of_their_mean": 4}, "that_barrier_plus_the_lowest_site's_formation_energy_eV": {"r²SCAN": 0.06, "HSE06": 0.15, "DD-PBE0": 0.54, "HISS": 0.5, "HSE06, relaxed": 0.18}, "level_(+1/−1)_between_the_lowest_forms,_with_H⁻_alone_at_−1,_from_the_conduction_edge_eV": {"r²SCAN": 0.94, "HSE06": 0.78, "DD-PBE0": 0.41, "HISS": 0.52, "HSE06, relaxed": 0.74}, "that_level_with_the_lower_of_H⁻_and_a_hydroxyl_beside_two_trapped_electrons_eV": {"r²SCAN": 0.6, "HSE06": 0.4, "DD-PBE0": 0.03, "HISS": 0.2, "HSE06, relaxed": 0.36}, "methods_agree_on_that_one's_sign": true, "diffusivity": {"100 °C": {"log10_of_D_in_cm²/s": {"r²SCAN": -20.5, "HSE06": -20.8, "DD-PBE0": -21.0, "HISS": -21.7, "HSE06, relaxed": -20.8}, "range_in_decades": 1.2, "log10_of_D_at_the_edge": "the same", "proton's_over_deuteron's_in_r²SCAN": 2.8}, "200 °C": {"log10_of_D_in_cm²/s": {"r²SCAN": -16.4, "HSE06": -16.6, "DD-PBE0": -16.8, "HISS": -17.5, "HSE06, relaxed": -16.6}, "range_in_decades": 1.1, "log10_of_D_at_the_edge": "the same", "proton's_over_deuteron's_in_r²SCAN": 2.0}, "300 °C": {"log10_of_D_in_cm²/s": {"r²SCAN": -13.7, "HSE06": -13.9, "HISS": -14.7, "HSE06, relaxed": -13.9}, "range_in_decades": 1.0, "log10_of_D_at_the_edge": "the same", "proton's_over_deuteron's_in_r²SCAN": 1.8}, "400 °C": {"log10_of_D_in_cm²/s": {"r²SCAN": -11.9, "HSE06": -12.0, "DD-PBE0": -12.1, "HISS": -12.7, "HSE06, relaxed": -12.0}, "range_in_decades": 0.8, "log10_of_D_at_the_edge": {"r²SCAN": -11.9, "HSE06": -12.0, "DD-PBE0": -12.2, "HISS": -12.7, "HSE06, relaxed": -12.0}, "proton's_over_deuteron's_in_r²SCAN": 1.7}}, "Arrhenius_fit_of_D": {"activation_energy_eV": {"r²SCAN": 1.43, "HSE06": 1.46, "DD-PBE0": 1.47, "HISS": 1.5, "HSE06, relaxed": 1.46}, "log10_of_D0_in_cm²/s": {"r²SCAN": -1.1, "HSE06": -1.1, "DD-PBE0": -1.1, "HISS": -1.4, "HSE06, relaxed": -1.0}}, "notes": ["The defect was undone at 54 minima of charge +1, and the film gained under 0.05 eV at each.", "At 1 of the converged sites and tops the run in relaxed HSE06 failed or moved away, so the HSE06 single point stands in, plus the others' mean change on relaxing."], "run_times": ["rough r²SCAN relaxations of a search, in our DFT code, 60 runs (155 atoms): 27 to 309 s each on 4 vCPUs (AMD EPYC, Intel Xeon).", "rough r²SCAN searches for saddles, from guesses or nudged elastic bands, with their descents, in our DFT code, 362 runs (156 atoms): 64 to 3,074 s each on 4 vCPUs (AMD EPYC, AMD EPYC 9755, Intel Xeon).", "r²SCAN relaxation and single point, in our DFT code, 7 runs (156 atoms): 168 to 546 s each on 8 vCPUs (AMD EPYC, Intel Xeon).", "single points in HSE06, DD-PBE0, HISS, with the search for lower states, in our DFT code, 27 runs (156 atoms): 36 to 59 s each on one H100.", "HSE06 relaxation and single point, in our DFT code, 7 runs (156 atoms): 20 to 28 s each on one H100.", "the whole cell's rough r²SCAN force constants, by finite differences, in our DFT code, 27 runs (156 atoms): 100 to 166 s each on one H100.", "r²SCAN saddle search and single point, in our DFT code, 20 runs (156 atoms): 201 to 1,172 s each on 8 vCPUs (AMD EPYC, Intel Xeon).", "HSE06 saddle search and single point, in our DFT code, 19 runs (156 atoms): 27 to 44 s each on one H100.", "the molecule H₂ in each method, in our DFT code (2 atoms): 158 s on 8 vCPUs (AMD EPYC)."]}